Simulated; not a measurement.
{"title": "The resistivity that dilute Os adds to Al", "method": "Plane-wave PAW DFT in our DFT code, at 570 eV with a Fermi–Dirac smearing of 0.1 eV. In a small cell of 64 sites, r²SCAN relaxed each defect from one or more shaken starts with no symmetry, and the lowest end was searched for lower electronic and magnetic states in each functional but LAK, which is run without spin, and only where r²SCAN finds no moment. A moment that gains under 0.01 eV is dropped. That form, and up to two within 0.2 eV of it, were then relaxed with their symmetry held in a large cell of 216 sites at the crystal's own lattice, which chose between them. The resistivity is that of a lone defect in the infinite metal, to all orders in the large cell's self-consistent potential (on 4×4×4 k-points), and is averaged over its equivalent sites and orientations. One at.% is one defect for each 100 of the crystal's atoms. PBEsol, RPBE and LAK take the same structure, scaled to their own volume of the crystal. It's the cold, dilute limit, with no phonons, clusters or Kondo effect, and with no spin–orbit coupling unless that is named.", "our tests": "In our r²SCAN tests on about ten symmetric defects in six good metals, a denser mesh or a smearing of 0.04 eV changed the resistivity by at most 2%, and a cell of half the size by at most 4% (or 5% for one very weak scatterer). On 28 impurities' places, about twice as many fresh starts of the same kinds found nothing lower by more than about 0.01 eV, but other kinds of start often did. The functionals' spread is no bound on the error. Where H, B, C, N, O, F, P, S, Cl or Ar stands for a host atom, it was also searched from farther off that site. That found a lower form or pair at about one site in five, as their records say. Other guests had that search only in a few roomy hosts. About 600 of the searched sites also had a wider search in VASP, which led to a still lower form or pair at about 4% of them, so some of the rest probably have one too.", "lab check": "This method passed its lab check on elemental metals. The main method differed from the measured residual resistivities of 67 solutes and vacancies, in 12 elemental metals, by 30% on average, where our limit for passing is 35%. The 6 vacancies were off by a factor of 1.6 on average (5 too high), and the 12 solutes in cobalt by a factor of 1.6 on average (11 too low). The worst was a magnetic solute, too low by a factor of 4.9 in r²SCAN, but within a quarter in three other functionals. The main method differed from 6 less certain values, among them Ru's only two, by a factor of 2.3 on average. We found no measurement for Rh, Ir or a compound.", "host": {"formula": "Al", "structure": "fcc", "space group": "Fm-3m (225)", "a, b and c in r²SCAN, Å": [3.995, 3.995, 3.995]}, "defects": [{"defect": "Os on the Al site", "the added resistivity in the dilute limit, in µΩ·cm per at.%, as a mean over directions": {"r²SCAN": 6.41, "PBEsol": 6.07, "RPBE": 6.01, "LAK": 6.69}, "the methods' range, as % of their mean": 11, "that resistivity from the small cell, in r²SCAN": {"relaxed": 6.37, "with the host's atoms left on their sites": 6.4, "relaxed, with spin–orbit coupling": 6.37}, "the relaxed defect, in r²SCAN": {"nearest atoms' distances from it, Å (and those of their sites in the perfect crystal)": ["12 Al at 2.75 (2.83)"], "largest move of a host atom, Å": 0.07, "swelling of the crystal at a fixed number of sites, Å³, from the stress": -8.3}, "search": {"starts": 1}}], "series": ["The resistivity of Os in place of an atom in conductors for wiring", "The resistivity of foreign atoms on the Al site of Al"], "structures, in r²SCAN": {"crystal": {"primitive vectors, Å": [[0.0, 1.9977, 1.9977], [1.9977, 0.0, 1.9977], [1.9977, 1.9977, 0.0]], "atoms, Å": ["Al 0 0 0"], "supercell, in primitive vectors": [[6, 0, 0], [0, 6, 0], [0, 0, 6]]}, "Os on the Al site": {"place in the crystal, Å": [0.0, 0.0, 0.0], "nearest atoms, from there": ["Os 0 0 0", "Al 1.946 1.946 0", "Al -1.946 -1.946 0", "Al 1.946 0 1.946", "Al 0 -1.946 1.946", "Al -1.946 0 -1.946", "Al 0 1.946 -1.946", "Al 0 1.946 1.946", "Al -1.946 0 1.946", "Al -1.946 1.946 0", "Al 0 -1.946 -1.946", "Al 1.946 0 -1.946", "Al 1.946 -1.946 0", "Al 0 0 4.029", "Al 0 4.029 0", "Al -4.029 0 0", "Al 4.029 0 0", "Al 0 -4.029 0", "Al 0 0 -4.029"]}}, "run_times": ["r²SCAN relaxation of the perfect crystal in our DFT code (1 atoms): 3 s on 8 vCPUs (AMD EPYC).", "r²SCAN relaxations from several starts, without symmetry, in our DFT code (64 atoms): 171 s on 16 vCPUs (Intel Xeon 6975P-C).", "r²SCAN search for lower electronic states in our DFT code (64 atoms): 90 s on 16 vCPUs (Intel Xeon 6975P-C).", "PBEsol stresses of the perfect crystal, for its volume, in our DFT code (1 atoms): 5 s on 8 vCPUs (AMD EPYC).", "PBEsol search for lower electronic states in our DFT code (64 atoms): 51 s on 16 vCPUs (AMD EPYC 9755).", "RPBE stresses of the perfect crystal, for its volume, in our DFT code (1 atoms): 6 s on 8 vCPUs (AMD EPYC).", "RPBE search for lower electronic states in our DFT code (64 atoms): 67 s on 16 vCPUs (Intel Xeon).", "r²SCAN relaxation in our DFT code (216 atoms): 121 s on 16 vCPUs (Intel Xeon 6975P-C).", "r²SCAN residual resistivity in our DFT code, 3 runs (64 to 216 atoms): 19 to 400 s each on 16 vCPUs (AMD EPYC 9755, AMD EPYC 9R45).", "PBEsol residual resistivity in our DFT code (216 atoms): 120 s on 16 vCPUs (AMD EPYC 9R45).", "RPBE residual resistivity in our DFT code (216 atoms): 283 s on 16 vCPUs (AMD EPYC 9755).", "LAK stresses of the perfect crystal, for its volume, in our DFT code (1 atoms): 6 s on 8 vCPUs (AMD EPYC).", "LAK residual resistivity in our DFT code (216 atoms): 267 s on 16 vCPUs (Intel Xeon 6975P-C).", "r²SCAN+SOC residual resistivity in our DFT code (64 atoms): 264 s on 16 vCPUs (AMD EPYC 9755).", "r²SCAN single point on the perfect supercell in our DFT code, 2 runs (64 to 216 atoms): 6 to 13 s each on 16 vCPUs (AMD EPYC).", "PBEsol single point on the perfect supercell in our DFT code (216 atoms): 13 s on 16 vCPUs (AMD EPYC).", "RPBE single point on the perfect supercell in our DFT code (216 atoms): 14 s on 16 vCPUs (AMD EPYC).", "r²SCAN stresses of the perfect crystal, for its volume, in our DFT code (1 atoms): 4 s on 8 vCPUs (AMD EPYC)."]}